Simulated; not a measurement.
{"formula": "Hf2TiIn", "space_group": "I4/mmm", "property": "electric field gradients and quadrupole couplings", "method": {"name": "r²SCAN", "program": "dft", "known_error": "In our tests on 74 crystals, none a known magnet or with a U, 83 quadrupole couplings lay typically 10% from the measured ones, but small ones can be far off, and in four salts with nearly degenerate d orbitals Fe's Mössbauer splittings were mostly 1.6 to 3 times too large."}, "notes": ["The gradients are for atoms at rest. Vzz is the tensor's principal value of largest size. A coupling is the size of eQVzz/h, for the isotope's tabulated quadrupole moment Q (Stone, IAEA, INDC(NDS)-0833, 2021).", "Spin–orbit coupling is left out, which can move the gradients at and beside Hf and In. In our tests it moved some heavy elements' by next to nothing, and Bi's in Bi₂Se₃ by over half.", "The gradients are those of the magnetic state, whose order, uneven filling of the orbitals or slight distortion can give a site a gradient or an asymmetry that the structure's symmetry forbids. Where it makes a site's atoms differ, the largest is given. An NQR line leaves out the hyperfine field of that order, which would split it."], "caution": "Some of these results are doubtful; see the notes after them.", "structure": {"cell": {"a": 4.256, "c": 9.094}, "sites": [["Hf", "4d", 0, 0.5, 0.25], ["Ti", "2a", 0, 0, 0], ["In", "2b", 0, 0, 0.5]], "relaxed_in": "r²SCAN", "starting_structure": "a calculated one from the Alexandria database"}, "values": {"sites": {"Hf": {"Vzz_1e21_V_per_m2": 4.62, "asymmetry": 0.14, "isotope": "177Hf", "quadrupole_coupling_size_MHz": 376, "highest_NQR_line_MHz": 80.5}, "Ti": {"Vzz_1e21_V_per_m2": -7.85, "asymmetry": 0.04, "isotope": "49Ti", "quadrupole_coupling_size_MHz": 46.9, "highest_NQR_line_MHz": 10.0}, "In": {"Vzz_1e21_V_per_m2": 0.24, "asymmetry": 0.13, "Vzz_axis": "at 85° to its shortest bond (to Ti)", "isotope": "115In", "quadrupole_coupling_size_MHz": 4.4, "highest_NQR_line_MHz": 0.732}}}, "ground_state": {"method": "r²SCAN", "program": "dft", "energy_above_hull_meV_per_atom": 17, "magnetic_order": "antiferromagnetic"}, "notes_on_the_results": {"notes": ["At In, a coarser mesh of k-points changes the gradient by 8%.", "By Löwdin's projections, In's p orbital along the axis of Vzz holds 0.93 electrons, and the two across it 0.91 each on average. These counts move charge from anions to cations, so they compare only between sites with like neighbours, and to about 0.03 electron. In our tests an imbalance of under 0.2 electron followed the gradient poorly.", "At Hf and Ti, a coarser mesh of k-points may change the gradient by up to a quarter, or by 0.04 × 10²¹ V/m² where it is small.", "The remaining notes are on the crystal's structure and ground state.", "Only some starts reach its moments, and DFT often gives such a metal moments that the real one lacks, so this one's may not be real.", "In its magnetic order, a distortion strains the crystal by up to 0.4%, which is averaged out in the structure that is given."]}, "run_times": {"this_property": ["r²SCAN single point with electric field gradients, 2 runs (8 atoms, spin-polarised): 69 s (1,152 k-points) and 4.5 min (2,560 k-points) on 16 vCPUs (Intel Xeon).", "r²SCAN single point (8 atoms, 1,600 k-points, spin-polarised): 1.8 min on 16 vCPUs (AMD EPYC).", "Together these used 2.0 vCPU-hours."]}}